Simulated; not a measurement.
{"property": "hyperfine couplings of a paramagnetic defect, as ESR and ENDOR would see them", "host": "zinc-blende InP", "formula": "InP", "defect": "O on a site of P", "symbol": "O_P", "charge": 0, "spin_S": "1/2", "method": "Every coupling is calculated by DFT, and not measured, in the plane-wave PAW program VASP 6.6.1 (a patched build), with the tensors as in Szász, Hornos, Marsman and Gali (Phys. Rev. B 88, 075202). Each is under its method's name: the screened hybrid HSE06; DD-PBE0, an unscreened hybrid with a share of 1/ε∞ = 0.103 of exact exchange (with ε∞ from r²SCAN in our DFT code); the meta-GGA r²SCAN; or the GGA PBEsol. With less exact exchange a trapped carrier tends to spread further. The cell has 216 sites, on r²SCAN's lattice from our DFT code, with one mean-value k-point, a cutoff of 400 eV and the PAW files In, O and P_GW. The starting structure and the spin came from an earlier search over sites, shapes and spins, in r²SCAN and HSE06 in our DFT code. HSE06 relaxed it at that spin, aiming at forces under 0.05 eV/Å. Each method was then made self-consistent at that one structure and spin, from HSE06's orbitals. To show the one k-point's error, which is probably smaller in the hybrids, PBEsol was also run on a 2×2×2 Monkhorst–Pack mesh. The contact term includes VASP's perturbative term for the core's polarisation at O, which VASP finds with a GGA's potential in every method. It leaves out the frozen core's polarisation at In and P. No quadrupole coupling is given for In, as the field gradient there depends too much on the PAW file or on spin–orbit coupling. The calculation is scalar-relativistic, with no spin–orbit coupling, and so has no g shift and no orbital term. It has no vibrations either. Nuclear spins, moments and abundances are from EasySpin's table, after Stone (IAEA INDC(NDS)-0658 and 0650).", "lab_check": "For nuclei other than transition-metal guests' own, the method passed its check against 73 measured couplings of 45 centres: HSE06's median error in a coupling's size was 7%, with 65 within 30%. DD-PBE0's was 7%, r²SCAN's 10% and PBEsol's 19%. HSE06's median error in 16 measured quadrupole couplings' sizes was 8%, and 58 of 71 centres had the point group of their source's model. Signs weren't checked, and many of the measured values were read from abstracts or from others' tables. Another 8 measured centres have no finished calculation.", "known_error": "In tests in HSE06 on a few centres, the largest coupling of the atom with the most spin changed by up to 7% in a cell twice as large (5 centres, in SiC, AlN, Si₃N₄ and HfO₂), by up to 3% with a higher cutoff and finer grids (9 centres), and by under 1% when relaxed further (10). In the first two of those tests, weaker couplings changed by up to 11% and 6%. All of those were at the Γ point. For five more centres in smaller cells of InGaZnO₄, In₂O₃ and ZnO, three of them at a mean-value point, the higher cutoff and finer grids changed none by over 4%. In narrower gaps the spin reaches further, and the errors are larger: for Se⁺ in Si, in PBEsol, 512 sites on a mesh changed the nearest Si's coupling by about 20%, and a weaker one by over a factor of two. Each PAW file was tested on a few small radicals or free ions, against all-electron X2C in PySCF in the same functional, with the coupling's operator by our own code. Each isotope below has VASP's error in a for the worst test with s-like spin, and for the worst with pure p or d spin, whose a comes from polarisation alone, where there was such a test. Those errors are percentages of the all-electron HSE06 value, and a positive one lies on the side away from zero. With p or d spin, much of r²SCAN's and PBEsol's difference from HSE06 in a is this error in the core's treatment, so b and the atoms' spins compare the functionals more fairly. The field gradients weren't tested in that way. Quadrupole couplings of B, Zn, Ga, Ge and In may be somewhat off. Searching 61 defects again, with three times the random moves, found a lower state at 7 of their 183 stable charges (4%).", "definitions": "Couplings are for H = S·A·I, with the state's whole spin S, and include the sign of the isotope's magnetic moment. The isotropic part a is the contact term. The axial part b is half of the dipolar principal value of largest size, so an axial tensor has a + 2b along its axis and a − b across it. At g = 2, 28.0 MHz splits a line by 1 mT. Vzz is the electric field gradient's principal value of largest size, and η is |Vxx − Vyy|/|Vzz|. In the methods other than HSE06, b and Vzz are from the principal values whose axes lie nearest to HSE06's. An atom's spin is the net spin, in electrons, of all the space that is nearer to it than to any other atom, so a vacancy's is shared among its neighbours. The parts by angular momentum are those within its PAW sphere, which misses much of a diffuse orbital and can take in some of a neighbour's. Places are in Å from the defect's middle. They and the axes are in the Cartesian frame of the primitive cell below. A small v is a vacancy.", "structure_in_HSE06": {"in_words": "One O lies on a 4-fold site of P, with 4 In at 2.30 to 2.32 Å.", "atoms_as_element_x_y_z_spin": ["O 0.00 0.00 0.00 0.09", "In 1.33 -1.33 1.33 0.09", "In -1.33 -1.33 -1.33 0.09", "In 1.33 1.34 -1.33 0.09", "In -1.34 1.34 1.33 0.09"]}, "spin_on_all_atoms_by_element": {"HSE06": {"In": 0.5, "O": 0.09, "P": 0.41}, "DD-PBE0": {"In": 0.47, "O": 0.09, "P": 0.43}, "r²SCAN": {"In": 0.47, "O": 0.09, "P": 0.44}, "PBEsol": {"In": 0.45, "O": 0.09, "P": 0.45}, "PBEsol on the mesh": {"In": 0.46, "O": 0.09, "P": 0.45}}, "isotopes": {"¹⁷O": {"I": "5/2", "γ/2π_MHz/T": -5.774, "Q_barn": -0.0256, "natural_abundance_percent": 0.038, "tests_on_radicals": {"with s-like spin": {"all_electron_a_in_HSE06_MHz": -275, "VASP's_error_percent": {"HSE06": 3, "r²SCAN": 15, "PBEsol": 6}}, "with pure p spin": {"all_electron_a_in_HSE06_MHz": -58.8, "VASP's_error_percent": {"HSE06": 5, "r²SCAN": 69, "PBEsol": 19}}, "VASP's_error_in_b_in_HSE06_percent": 2}}, "¹¹⁵In": {"I": "9/2", "γ/2π_MHz/T": 9.386, "Q_barn": 0.77, "natural_abundance_percent": 95.71, "tests_on_radicals": {"with s-like spin": {"all_electron_a_in_HSE06_MHz": 3007, "VASP's_error_percent": {"HSE06": -1, "r²SCAN": 1, "PBEsol": 4}}, "with pure p spin": {"all_electron_a_in_HSE06_MHz": -489, "VASP's_error_percent": {"HSE06": 8, "r²SCAN": 53, "PBEsol": 2}}, "VASP's_error_in_b_in_HSE06_percent": 2}}, "³¹P": {"I": "1/2", "γ/2π_MHz/T": 17.251, "natural_abundance_percent": 100.0, "tests_on_radicals": {"with s-like spin": {"all_electron_a_in_HSE06_MHz": 1159, "VASP's_error_percent": {"HSE06": 2, "r²SCAN": -4, "PBEsol": 3}}, "with pure p spin": {"all_electron_a_in_HSE06_MHz": 131, "VASP's_error_percent": {"HSE06": 14, "r²SCAN": -21, "PBEsol": 31}}, "VASP's_error_in_b_in_HSE06_percent": -1}}}, "about_the_shells": "No symmetry was imposed on the runs. The approximate point group has those of the crystal's operations that keep the nearby atoms within 0.07 Å (0.2 Å in a flexible network, if its bonds match), and the main spins and their couplings within 15%, in HSE06 or on a mesh if one was run. Spins and tensors are averaged over it, since the supercell and its k-point often have less symmetry than the defect. Where they split like nuclei by more than that, the group found is too low. A shell is the nuclei of one element that lie about as far from the defect's middle and whose principal values match within about 5% of the largest, by symmetry or by chance. Its values are their mean, and its place, neighbours and axis are those of one of them. Only the defect's own atoms, those with the most spin and the most strongly coupled are given, and none that lies nearly as close to the defect's image in the next cell. The values are for one frozen structure, whose spin can be gathered on fewer atoms than ESR finds. A real centre that hops or tunnels between like distortions shows their average, and one on another of the host's sites may differ.", "approximate_point_group": "Td", "shells": [{"nucleus": "¹⁷O", "count": 1, "role": "the defect's own and the one with the most spin in HSE06", "place_Å": "0.00 0.00 0.00", "neighbours": "4 In at 2.30 to 2.32 Å", "spin_on_each_atom": {"HSE06": 0.094, "DD-PBE0": 0.093, "r²SCAN": 0.091, "PBEsol": 0.092, "PBEsol on the mesh": 0.094}, "spin_in_its_sphere_in_HSE06": {"s": 0.037, "p": -0.033}, "isotropic_a_MHz": {"HSE06": -355, "DD-PBE0": -320, "r²SCAN": -318, "PBEsol": -285, "PBEsol on the mesh": -291}, "core's_part_of_a_in_HSE06_MHz": -13.9, "axial_b_MHz": {"HSE06": 0.0, "DD-PBE0": 0.0, "r²SCAN": 0.0, "PBEsol": 0.0, "PBEsol on the mesh": 0.0}, "principal_values_in_HSE06_MHz": [-355, -355, -355], "quadrupole_coupling_eQVzz/h_MHz": {"HSE06": 0.0, "DD-PBE0": 0.0, "r²SCAN": 0.0, "PBEsol": 0.0, "PBEsol on the mesh": 0.0}}, {"nucleus": "¹¹⁵In", "count": 4, "place_Å": "-1.33 -1.33 -1.33", "from_the_nearest_atom_with_the_most_spin_Å": 2.31, "neighbours": "1 O at 2.31 Å and 3 P at 2.58 to 2.59 Å", "spin_on_each_atom": {"HSE06": 0.091, "DD-PBE0": 0.083, "r²SCAN": 0.083, "PBEsol": 0.075, "PBEsol on the mesh": 0.077}, "spin_in_its_sphere_in_HSE06": {"s": 0.033, "p": 0.047, "d": -0.001}, "isotropic_a_MHz": {"HSE06": 834, "DD-PBE0": 779, "r²SCAN": 868, "PBEsol": 684, "PBEsol on the mesh": 696}, "axial_b_MHz": {"HSE06": 26.3, "DD-PBE0": 24.3, "r²SCAN": 24.3, "PBEsol": 21.9, "PBEsol on the mesh": 22.4}, "principal_values_in_HSE06_MHz": [887, 808, 808], "axis_of_b_in_HSE06": "0.58 0.58 0.58"}, {"nucleus": "¹¹⁵In", "count": 12, "place_Å": "4.39 -4.39 1.47", "from_the_nearest_atom_with_the_most_spin_Å": 6.38, "neighbours": "4 P at 2.56 to 2.58 Å", "spin_on_each_atom": {"HSE06": 0.008, "DD-PBE0": 0.008, "r²SCAN": 0.008, "PBEsol": 0.008, "PBEsol on the mesh": 0.008}, "spin_in_its_sphere_in_HSE06": {"s": 0.003, "p": 0.004, "d": 0.001}, "isotropic_a_MHz": {"HSE06": 81.2, "DD-PBE0": 80.5, "r²SCAN": 84.4, "PBEsol": 77.3, "PBEsol on the mesh": 76.7}, "axial_b_MHz": {"HSE06": 2.93, "DD-PBE0": 2.76, "r²SCAN": 2.94, "PBEsol": 2.5, "PBEsol on the mesh": 2.56}, "principal_values_in_HSE06_MHz": [87.1, 78.7, 77.9], "axis_of_b_in_HSE06": "0.42 -0.42 0.80"}, {"nucleus": "³¹P", "count": 12, "place_Å": "-0.01 -2.89 2.90", "from_the_nearest_atom_with_the_most_spin_Å": 4.09, "neighbours": "4 In at 2.55 to 2.58 Å", "spin_on_each_atom": {"HSE06": 0.022, "DD-PBE0": 0.022, "r²SCAN": 0.023, "PBEsol": 0.021, "PBEsol on the mesh": 0.022}, "spin_in_its_sphere_in_HSE06": {"s": 0.003, "p": 0.009, "d": 0.001}, "isotropic_a_MHz": {"HSE06": 50.2, "DD-PBE0": 46.2, "r²SCAN": 51.8, "PBEsol": 39.8, "PBEsol on the mesh": 38.9}, "axial_b_MHz": {"HSE06": 5.95, "DD-PBE0": 6.02, "r²SCAN": 6.05, "PBEsol": 5.7, "PBEsol on the mesh": 5.86}, "principal_values_in_HSE06_MHz": [62.1, 44.7, 43.8], "axis_of_b_in_HSE06": "-0.40 -0.65 0.65"}, {"nucleus": "³¹P", "count": 12, "place_Å": "5.88 0.00 5.89", "from_the_nearest_atom_with_the_most_spin_Å": 8.32, "neighbours": "4 In at 2.56 to 2.57 Å", "spin_on_each_atom": {"HSE06": 0.006, "DD-PBE0": 0.007, "r²SCAN": 0.007, "PBEsol": 0.007, "PBEsol on the mesh": 0.007}, "spin_in_its_sphere_in_HSE06": {"s": 0.001, "p": 0.003}, "isotropic_a_MHz": {"HSE06": 24.0, "DD-PBE0": 24.6, "r²SCAN": 27.2, "PBEsol": 25.8, "PBEsol on the mesh": 25.3}, "axial_b_MHz": {"HSE06": 1.68, "DD-PBE0": 1.78, "r²SCAN": 1.86, "PBEsol": 1.86, "PBEsol on the mesh": 1.92}, "principal_values_in_HSE06_MHz": [27.4, 22.4, 22.3], "axis_of_b_in_HSE06": "0.66 0.37 0.66"}, {"nucleus": "³¹P", "count": 12, "place_Å": "-2.95 2.95 5.90", "from_the_nearest_atom_with_the_most_spin_Å": 7.23, "neighbours": "4 In at 2.56 Å", "spin_on_each_atom": {"HSE06": 0.001, "DD-PBE0": 0.001, "r²SCAN": 0.001, "PBEsol": 0.001, "PBEsol on the mesh": 0.001}, "isotropic_a_MHz": {"HSE06": 3.34, "DD-PBE0": 3.72, "r²SCAN": 3.3, "PBEsol": 3.48, "PBEsol on the mesh": 3.07}, "axial_b_MHz": {"HSE06": 0.42, "DD-PBE0": 0.47, "r²SCAN": 0.44, "PBEsol": 0.5, "PBEsol on the mesh": 0.52}, "principal_values_in_HSE06_MHz": [4.19, 3.13, 2.71], "axis_of_b_in_HSE06": "-0.35 0.35 0.87"}, {"nucleus": "³¹P", "count": 4, "place_Å": "5.90 -5.90 -5.91", "from_the_nearest_atom_with_the_most_spin_Å": 10.22, "neighbours": "4 In at 2.56 Å", "spin_on_each_atom": {"HSE06": 0.001, "DD-PBE0": 0.001, "r²SCAN": 0.001, "PBEsol": 0.001, "PBEsol on the mesh": 0.001}, "isotropic_a_MHz": {"HSE06": 3.65, "DD-PBE0": 4.36, "r²SCAN": 4.4, "PBEsol": 5.09, "PBEsol on the mesh": 4.13}, "axial_b_MHz": {"HSE06": 0.07, "DD-PBE0": 0.08, "r²SCAN": 0.08, "PBEsol": 0.07, "PBEsol on the mesh": 0.09}, "principal_values_in_HSE06_MHz": [3.79, 3.57, 3.57], "axis_of_b_in_HSE06": "-0.58 0.58 0.58"}, {"nucleus": "³¹P", "count": 12, "place_Å": "-2.96 -2.94 5.90", "from_the_nearest_atom_with_the_most_spin_Å": 7.23, "neighbours": "4 In at 2.56 Å", "spin_on_each_atom": {"HSE06": 0.001, "DD-PBE0": 0.001, "r²SCAN": 0.001, "PBEsol": 0.001, "PBEsol on the mesh": 0.001}, "isotropic_a_MHz": {"HSE06": 3.15, "DD-PBE0": 3.55, "r²SCAN": 3.3, "PBEsol": 3.28, "PBEsol on the mesh": 2.88}, "axial_b_MHz": {"HSE06": 0.3, "DD-PBE0": 0.34, "r²SCAN": 0.3, "PBEsol": 0.34, "PBEsol on the mesh": 0.34}, "principal_values_in_HSE06_MHz": [3.75, 2.9, 2.81], "axis_of_b_in_HSE06": "-0.52 -0.52 0.67"}], "agreement_between_methods": {"about": "Each is against HSE06. The overlap is 1 − Σ|s − s′|/Σ(|s| + |s′|) over all atoms, and is 1 where their spins are the same. The counts and the mean are over the shells above that have a principal value of 5 MHz or more in HSE06, and the mean is of the changes' sizes, in the principal value whose axis lies nearest to that of HSE06's largest.", "DD-PBE0": {"overlap_of_the_atoms'_spins": 0.96, "shells_with_the_same_sign_of_a": "5 of 5", "same_strongest_shell": true, "mean_change_in_the_largest_principal_value_percent": 5}, "r²SCAN": {"overlap_of_the_atoms'_spins": 0.96, "shells_with_the_same_sign_of_a": "5 of 5", "same_strongest_shell": true, "mean_change_in_the_largest_principal_value_percent": 7}, "PBEsol": {"overlap_of_the_atoms'_spins": 0.92, "shells_with_the_same_sign_of_a": "5 of 5", "same_strongest_shell": true, "mean_change_in_the_largest_principal_value_percent": 14}}, "host_crystal": {"space_group": "F-43m", "primitive_cell_Å": ["2.9534 -2.9534 0.0000", "-2.9534 0.0000 -2.9533", "2.9534 2.9534 0.0000"], "supercell_matrix": [[-3, -6, -3], [-3, 0, 3], [-3, 0, -3]], "nearest_image_Å": 17.7}, "run_times": ["a rough start in PBEsol or PBEsol+U, an HSE06 relaxation, and the couplings in HSE06 and then in the three other methods, and in PBEsol on a mesh, in VASP (216 atoms): 9,417 s on 32 vCPUs (AMD EPYC)."]}